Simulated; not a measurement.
{"formula": "RuPd3Pt12", "space_group": "P4/mmm", "property": "orbital make-up of the electronic states", "method": {"name": "r²SCAN, with Löwdin's projections of the states", "program": "our DFT code", "known_error": "In our tests on 61 crystals, our DFT code and VASP agreed within 0.05 eV on a centre and 1 point on a share nine times in ten, but another choice of orbitals often changes a share by 10 to 60% of itself, and typically moves a centre by 0.1 eV, or by 0.3 for an early metal's d and 0.7 for a metal's p."}, "notes": ["Our DFT code projects the states on free atoms' orbitals, made orthogonal by Löwdin's method, and our own script averages over energy, so counts and shares are approximate.", "A shell's centre is the mean energy of the middle 80% of its filled states, over all its element's atoms, and its marks are the means around their 10% and 90% points. Its count includes its share of the bonds, so a formally empty shell has one too.", "Energies are from the Fermi level, and states are counted down to −12 eV. A shell may have gaps between its marks, so its centre is a mean and needn't be a level. Weight in a distant band can pull a mark far out, and the centre too.", "Densities of states are of both spins, and are converged to about 5%, except beside narrow peaks and in dips. Those at the Fermi level are averaged over about 0.1 eV, so beside a steep edge they take in its tail.", "The rest of the states lies in shells that aren't named, such as most elements' outer s, or in no orbital, as between the atoms. Most metals' empty p shells aren't projected on, so their neighbours' counts and shares take in part of that weight.", "These states are calculated without spin–orbit coupling, which would split Pt 5d.", "The remaining notes are on the crystal's structure and ground state.", "The magnetic orders were compared without spin–orbit coupling, which is strong on Ru, and can change which is lowest.", "r²SCAN can give a metal moments that are too large, or that the real one lacks, and can choose the wrong order."], "structure": {"cell": {"a": 3.925, "c": 15.714}, "sites": [["Ru", "1a", 0, 0, 0], ["Pd", "1b", 0, 0, 0.5], ["Pd", "2g", 0, 0, 0.2488], ["Pt", "1c", 0.5, 0.5, 0], ["Pt", "1d", 0.5, 0.5, 0.5], ["Pt", "2h", 0.5, 0.5, 0.2495], ["Pt", "4i", 0, 0.5, 0.1226], ["Pt", "4i", 0, 0.5, 0.3749]], "relaxed_in": "r²SCAN", "starting_structure": "a calculated one from the Alexandria database"}, "values": {"filled_shells": {"Ru 4d": {"electrons_per_atom": 7.1, "centre_eV": -3.04, "lower_mark_eV": -6.2, "upper_mark_eV": -0.4}, "Pd 4d": {"electrons_per_atom": 9.2, "centre_eV": -2.83, "lower_mark_eV": -5.6, "upper_mark_eV": -0.5}, "Pt 5d": {"electrons_per_atom": 8.9, "centre_eV": -3.41, "lower_mark_eV": -6.0, "upper_mark_eV": -0.7}}, "states_at_the_fermi_level_per_eV_per_atom": 1.47, "mean_states_per_eV_per_atom_in_ranges_from_the_fermi_level": {"−1.5 to 0 eV": 1.33, "−0.3 to 0 eV": 1.67, "0 to 0.3 eV": 1.22, "0 to 1.5 eV": 0.61}, "shares_at_the_fermi_level_percent": {"Pt 5d": 70, "Pd 4d": 18, "Ru 4d": 8, "the rest": 5}, "states_at_the_fermi_level_per_eV_per_atom_of_its_element": {"Ru 4d": 1.79, "Pd 4d": 1.42, "Pt 5d": 1.37}}, "ground_state": {"method": "r²SCAN", "program": "our DFT code", "energy_above_hull_meV_per_atom": 9, "magnetic_order": "ferromagnetic"}, "notes_on_the_results": {"notes": ["Within 1.5 eV of the Fermi level the density of states, per eV and atom and averaged over about 0.1 eV, is highest (1.71) at −0.20 eV. Within 1.5 eV of the Fermi level it is lowest (0.24) at +1.30 eV."]}, "run_times": {"this_property": ["Our DFT code, r²SCAN single point with density of states, 2 runs (16 atoms, 1,445-point k-mesh for the density of states, spin-polarised): 53 s (243 k-points) and 98 s (784 k-points) on 16 vCPUs (AMD EPYC)."]}}